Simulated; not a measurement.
{"formula": "LiTaO3", "space_group": "R3c", "property": "an insulator's quasiparticle gap, as photoemission measures it", "method": {"name": "G₀W₀, starting from the crystal as relaxed in r²SCAN", "program": "dft", "settings": {"start": "HSE06"}, "as_run": ["G₀W₀ from HSE06, by the DFT code, on the structure that r²SCAN relaxed in the DFT code, with the screening's full dependence on frequency and without spin–orbit coupling or phonons."], "by_quantity": ["band gap, least direct gap: G₀W₀ from HSE06"], "in_general": "One step of many-body perturbation theory corrects a starting functional's band edges for screened exchange and correlation. Excitons, phonons and spin–orbit coupling, which usually lower absorption edges, are left out. Started from r²SCAN it averaged 0.1 eV above 24 simple solids' measured gaps, and started from HSE06 0.3, scattering by 0.2. From r²SCAN, shallow filled d levels left gaps too narrow, by 1.4 eV in CuCl and 0.5 in ZnO, probably partly because our basis is incomplete. The DFT code calculates the quasiparticle levels. Our own scripts extrapolate them in plane waves and k-points, interpolate the corrections onto the crystal's denser bands, and for heavy atoms may estimate spin–orbit coupling from its effect in r²SCAN."}, "notes": ["G₀W₀ from HSE06, by the DFT code, on the structure that r²SCAN relaxed in the DFT code, with the screening's full dependence on frequency and without spin–orbit coupling or phonons."], "caution": "Some of these results are doubtful; see the notes after them.", "values": {"band_gap_by_G₀W₀_from_HSE06_in_eV": 6.27, "least_direct_gap_by_G₀W₀_from_HSE06_in_eV": 6.3, "excess_of_the_least_direct_gap_over_the_band_gap_by_G₀W₀_from_HSE06_in_eV": 0.03}, "structure": {"cell": {"a": 5.136, "c": 13.8}, "sites": [["Li", "6a", 0, 0, 0], ["Ta", "6a", 0, 0, 0.2168], ["O", "18b", 0.0471, 0.3437, 0.2856]], "relaxed_in": "r²SCAN", "starting_structure": "a measured one from the Crystallography Open Database"}, "notes_on_the_results": {"notes": ["Band gap by G₀W₀: 6.27 eV, indirect, from a point near k = (0.01, 0.03, 0.47) to Γ. At their nearest, the two edges' k-points lie 0.22 Å⁻¹ apart. The least direct gap is 6.30 eV, at Γ. Here k is in the reciprocal axes of the conventional cell.", "In HSE06, G₀W₀'s two edge states lie 5.43 eV apart. With bare exact exchange in place of HSE06's exchange and correlation they would lie 14.6 eV apart, so screening takes back 8.3 eV. The quasiparticles' weights Z are 0.79 at the top and 0.83 at the bottom.", "Convergence: 64 k-points, with the screening and the empty bands cut off at 100 eV, give an unconverged 5.96 eV. Extrapolating the mesh, from 27 and 64 points, changes that by −0.01 eV. Extrapolating the basis, by runs with harder PAW files and cutoffs of up to 400 eV on a coarser mesh, from r²SCAN, and by a remainder that is fitted to higher cutoffs in small cells, changes it by +0.32 eV. An edge lies between the mesh's points, where the correction is interpolated. The numerical error is about ±0.06 eV, mostly from the basis.", "Spin–orbit coupling narrows r²SCAN's gap by 0.12 eV."], "on_the_method": {"caveats": ["An edge lies between the mesh's points, where the correction is interpolated. The numerical error is about ±0.06 eV, mostly from the basis."], "uncertainty_of_the_calculation": {"band gap": "0.06 eV"}}}, "run_times": {"this_calculation": ["G₀W₀@HSE06 quasiparticle energies with their ground state, 2 runs (10 atoms, 273 bands, 100 eV screening cutoff): 24 s (3×3×3 k-mesh) and 63 s (4×4×4 k-mesh) on 4 vCPUs (AMD EPYC).", "G₀W₀@r²SCAN quasiparticle energies with their ground state, 3 runs (10 atoms, 4 k-points): from 4 s (273 bands, 100 eV screening cutoff) to 13 s (1,048 bands, 260 eV screening cutoff) on 4 vCPUs (AMD EPYC), summing to 25 s.", "G₀W₀@r²SCAN quasiparticle energies with their ground state (10 atoms, 4 k-points, 1,957 bands, 400 eV screening cutoff): 10 s on 16 vCPUs (AMD EPYC).", "r²SCAN single point with band energies, 2 runs (10 atoms, 108 k-points): 4 s (bands at 5 k-points) and 7 s (bands at 3 k-points) on 4 vCPUs.", "r²SCAN+SOC single point with band energies (10 atoms, 108 k-points, with a search for the band edges over many further k-points): 12 s on 16 vCPUs (AMD EPYC).", "Together these used 14 vCPU-minutes."]}}